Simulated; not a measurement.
{"formula": "(NO2)ClO4", "space_group": "C2/c", "property": "orbital make-up of the electronic states", "method": {"name": "r²SCAN+rVV10, with Löwdin's projections of the states", "program": "our DFT code", "known_error": "In our tests on 61 crystals, our DFT code and VASP agreed within 0.05 eV on a centre and 1 point on a share nine times in ten, but another choice of orbitals often changes a share by 10 to 60% of itself, and typically moves a centre by 0.1 eV, or by 0.3 for an early metal's d and 0.7 for a metal's p."}, "notes": ["Our DFT code projects the states on free atoms' orbitals, made orthogonal by Löwdin's method, and our own script averages over energy, so counts and shares are approximate.", "A shell's centre is the mean energy of the middle 80% of its filled states, over all its element's atoms, and its marks are the means around their 10% and 90% points. Its count includes its share of the bonds, so a formally empty shell has one too.", "Energies are from the valence-band top, and states are counted down to −12 eV. A shell may have gaps between its marks, so its centre is a mean and needn't be a level. Weight in a distant band can pull a mark far out, and the centre too.", "The shares of the highest filled and the lowest empty state are means over any states that are degenerate with them. Those within 0.3 eV can differ, since a flatter band nearby can outweigh that state.", "The rest of the states lies in shells that aren't named, such as most elements' outer s, or in no orbital, as between the atoms.", "The remaining notes are on the crystal's structure and ground state.", "In a crystal of molecules, the gap in r²SCAN+rVV10 was typically 35 to 45% narrower than by G₀W₀ in our tests."], "caution": "Some of these results are doubtful; see the notes after them.", "structure": {"cell": {"a": 8.924, "b": 6.95, "c": 7.124, "beta": 113.81}, "sites": [["N", "4e", 0, 0.1666, 0.25], ["Cl", "4e", 0, 0.6801, 0.25], ["O", "8f", 0.0539, 0.1956, 0.6249], ["O", "8f", 0.134, 0.439, 0.8803], ["O", "8f", 0.1355, 0.1664, 0.2972]], "relaxed_in": "r²SCAN+rVV10", "starting_structure": "a calculated one from the Materials Project"}, "values": {"filled_shells": {"N 2p": {"electrons_per_atom": 2.2, "centre_eV": -11.24, "lower_mark_eV": -11.4, "upper_mark_eV": -10.7}, "Cl 3p": {"electrons_per_atom": 1.4, "centre_eV": -7.02, "lower_mark_eV": -7.2, "upper_mark_eV": -5.4}, "O 2p": {"electrons_per_atom": 4.3, "centre_eV": -3.79, "lower_mark_eV": -9.7, "upper_mark_eV": -0.1}}, "shares_within_0.3_eV_of_the_valence_band_top_percent": {"O 2p": 99, "the rest": 1}, "shares_within_0.3_eV_of_the_conduction_band_bottom_percent": {"O 2p": 55, "N 2p": 44, "the rest": 1}, "shares_of_the_highest_filled_state_percent": {"O 2p": 99, "the rest": 1}, "shares_of_the_lowest_empty_state_percent": {"O 2p": 55, "N 2p": 43, "the rest": 2}}, "ground_state": {"method": "r²SCAN+rVV10", "program": "our DFT code", "energy_above_hull_meV_per_atom": 123, "magnetic_order": "none"}, "notes_on_the_results": {"notes": ["What a shell has below the lowest energy that is counted, as in the 2s bands of N, O and F, is left out, so its count can be short. That limit may run through a band here, so the marks and centres of N 2p may depend on it."]}, "run_times": {"this_property": ["Our DFT code, r²SCAN+rVV10 single point with density of states (16 atoms, 100 k-points, 1,089-point k-mesh for the density of states): 15 s on 16 vCPUs (AMD EPYC)."]}}